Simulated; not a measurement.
{"molecule": "MoCl3(NEt2)", "what": "How trichloro(diethylamido)molybdenum ionises, takes up an electron and breaks into ions, in the gas", "formula": "C4H10Cl3MoN", "ligands": {"NEt2": "diethylamido"}, "about": "Each species is calculated as one molecule in vacuum, in its lowest form found. Molecules are chosen to fill series, and some have never been made.", "series": ["The ions of MCl3(NEt2), in the gas", "The ions of MoCl3X, in the gas", "Ions by the loss of Cl from MCl3(NEt2), in the gas", "Ions by the loss of Cl from MoCl3X, in the gas", "Ions by the loss of NEt2 from MCl3(NEt2), in the gas", "Ions by the loss of X from MoCl3X, in the gas"], "method": {"program": "PySCF 2.15.1, with density fitting. Our own code converges most of its orbitals, by direct minimisation, moves the atoms, and does some of its sums in a faster order.", "structures": "Relaxed in ωB97X-D3(BJ) and def2-TZVP (def2-SVP on C and H past 12 atoms), with core potentials beyond Kr, and with diffuse s and p functions for an anion. Differences of its forces gave the harmonic vibrations. Hirshfeld's charges and spins rest on spherical, spin-restricted Hartree–Fock atoms in their ground configurations, with fractional fillings.", "search": "A neutral's shapes, conformers and spins were searched with the learned potential OrbMol-v2, and then with DFT. Each ion was relaxed in its likely spins, first in def2-SVP, from the neutral's structure, from forms that the potential proposed and, with up to 8 atoms, from stretched and bent ones. It's the lowest form that any start reached, even if its bonds changed. Other isomers weren't searched for, and may lie lower.", "energies": "Differences of single points on those structures, with all electrons and scalar relativity (X2C), in x2c-TZVPPall with diffuse s, p and d functions (on H, x2c-TZVPall with a diffuse s). Each electronic state is the lowest found in ωB97X-D3(BJ), and the other methods start from it. Open shells are unrestricted, and so is a singlet where that was found to lower it. The main method is ωB97M-V, whose VV10 term is added after convergence, and B2GP-PLYP is a double hybrid. Each species has the spin that is lowest in ωB97M-V, unless all three other functionals put another lower. PBE0, and r²SCAN more so, tend to spread a hole or an extra electron too widely, which makes such ions too stable. An anion counts only if it holds its electron, in ωB97M-V and at its own structure, since the energy of one that doesn't depends on the basis.", "shared_terms": "Every method's value includes the same spin–orbit shift, from two-component X2C with Boettger's screening, in a split-valence basis, with 30% exact and 70% non-collinear Slater exchange, whose spin part is scaled where a transition metal's spin would otherwise change. In tests that scaling itself lowered a state by up to 0.14 eV (2% of an ionisation energy), and which states had it isn't recorded. The shift can also miss much of a degenerate level's lowering, which matters most in small radicals of heavy metals. Adiabatic values and thresholds are for 0 K, with the same unscaled zero-point energies. Vertical ones have none. An affinity is positive where the anion lies below the neutral.", "neutrals_whose_search_was_refined_in_PBE0-D3(BJ)_in_dft": ["MoCl3", "NEt2"]}, "checks_against_measurements": ["On 24 measured vertical ionisation energies of transition metals' compounds (d⁰ and d¹⁰ halides and oxides, metallocenes and two carbonyls), ωB97M-V is off by a mean of 0.22 eV (2.3%), which passes the limit of 5% that was set beforehand, as do its trends. It had no case like this one, so this counts as unchecked.", "On 23 measured adiabatic ionisation energies of transition metals' compounds (small oxides, carbonyls, Cp compounds and three monofluorides), ωB97M-V is off by a mean of 0.22 eV (2.9%), which passes the limit of 5% that was set beforehand, as do its trends. It had no case like this one, so this counts as unchecked.", "On 36 measured adiabatic electron affinities of transition metals' compounds (mostly oxides and carbonyls, with only two halides), ωB97M-V is off by a mean of 0.20 eV (9.8%), which passes the limit of 12% that was set beforehand, as do its trends. It had no case like this one, so this counts as unchecked.", "On 14 measured vertical detachment energies (two thirds of them of metal halides' closed-shell anions), ωB97M-V is off by a mean of 0.13 eV (2.7%), but that is too few to judge. It gave no value for 1 more. Its mean signed error is -2.0%, and its largest is 0.22 eV. Its differences between related molecules are 17% off, and 5 of the 5 that are clearly not zero have the right sign. The other methods' mean errors are PBE0-D3(BJ) 11.1% on 14, r²SCAN-D4 15.0% on 14, B2GP-PLYP-D3(BJ) 5.4% on 14, CCSD(T) 1.2% on 14.", "On 16 measured thresholds of dissociative ionisation (of halomethanes, three hydrides and three carbonyls), ωB97M-V is off by a mean of 0.25 eV (2.1%), which passes the limit of 3% that was set beforehand, as do its trends. It had no case like this one, so this counts as unchecked.", "Vertical affinities and the other thresholds have no check of their own."], "check_of_the_search": "120 of these molecules, of up to 25 atoms, were drawn at random and calculated again from other starts, with twice the search. Of 63 main-group ones, 59 kept their ionisation energies and adiabatic affinity within 0.05 eV (about 0.5% of an ionisation energy), and in 1 a value changed by over 0.2 eV or only one search found the ion. Of 57 with a transition metal, 54 kept their ionisation energies and adiabatic affinity within 0.05 eV (about 0.5% of an ionisation energy), and in none a value changed by over 0.2 eV or only one search found the ion.", "check_in_a_second_code": "Psi4 1.11 repeated ωB97M-V's single points for 56 small molecules drawn at random, from its own first guess and with no search for the electronic state. Of 99 adiabatic ionisation energies and affinities, 88 agree within 0.02 eV (about 0.2% of an ionisation energy, or 1% of an affinity), and 9 differ by over 0.1 eV. In 8 of those Psi4's total energies are the higher, as they would be if it stopped in a higher state. The median difference is 0.3 meV. ", "doubts": ["Some of these results are doubtful; see the notes after them."], "ionisation": {"vertical_ionisation_energy": {"eV": {"ωB97M-V": 7.94, "PBE0-D3(BJ)": 7.72, "r²SCAN-D4": 7.45, "B2GP-PLYP-D3(BJ)": 7.96}, "agreement": "They agree on its sign, and span 0.51 eV (6% of ωB97M-V's).", "of_which_eV": {"spin–orbit": 0.0}}, "adiabatic_ionisation_energy": {"eV": {"ωB97M-V": 7.53, "PBE0-D3(BJ)": 7.32, "r²SCAN-D4": 7.12, "B2GP-PLYP-D3(BJ)": 7.39}, "agreement": "They agree on its sign, and span 0.41 eV (5% of ωB97M-V's).", "of_which_eV": {"zero-point": 0.02, "spin–orbit": 0.0}}, "the_ion's_relaxation_from_the_neutral's_structure_in_ωB97M-V_eV": -0.43, "the_orbital_that_is_emptied_in_ωB97M-V": {"percent_on": {"Mo 4d": 60, "Cl 3p": 30, "N 2p": 6}, "rms_radius_Å": 1.7, "without_that_electron_it_is_a": "doublet"}}, "attachment": {"vertical_electron_affinity": {"eV": {"ωB97M-V": 1.49, "PBE0-D3(BJ)": 1.24, "r²SCAN-D4": 1.03, "B2GP-PLYP-D3(BJ)": 1.21}, "agreement": "They agree on its sign, and span 0.46 eV (31% of ωB97M-V's).", "of_which_eV": {"spin–orbit": 0.02}}, "adiabatic_electron_affinity": {"eV": {"ωB97M-V": 2.24, "PBE0-D3(BJ)": 2.03, "r²SCAN-D4": 1.93, "B2GP-PLYP-D3(BJ)": 1.97}, "agreement": "They agree on its sign, and span 0.31 eV (14% of ωB97M-V's).", "of_which_eV": {"zero-point": 0.04, "spin–orbit": 0.0}}, "anion's_vertical_detachment_energy": {"eV": {"ωB97M-V": 3.14, "PBE0-D3(BJ)": 2.94, "r²SCAN-D4": 2.7, "B2GP-PLYP-D3(BJ)": 2.88}, "agreement": "They agree on its sign, and span 0.44 eV (14% of ωB97M-V's).", "of_which_eV": {"spin–orbit": 0.0}}, "the_ion's_relaxation_from_the_neutral's_structure_in_ωB97M-V_eV": -0.73, "the_extra_electron's_orbital_in_the_relaxed_anion_in_ωB97M-V": {"percent_on": {"Mo 4d": 70, "Cl 3p": 25, "beyond the free atoms' filled and partly filled shells": 4}, "rms_radius_Å": 1.7, "without_that_electron_it_is_a": "triplet"}}, "breaking": {"a_threshold_is": "The least energy that an electron has to bring, for two parts at rest in their lowest forms. An ion can appear later than that, since no barrier or rate of breaking is calculated, and attachment happens only at the molecule's resonances, which aren't calculated either. A negative threshold means that the step gives out energy. To break a bond into neutrals or an ion pair, an electron usually has to excite the molecule first, which can take several eV more than the energy given. Only the breaks that are listed were calculated, and another, such as one within a ligand or the loss of H2 or HX, may need less.", "breaks": [{"parts": [{"species": "MoCl2(NEt2)", "name": "dichloro(diethylamido)molybdenum", "spins": {"MoCl2(NEt2)": "quartet", "MoCl2(NEt2)⁺": "triplet", "MoCl2(NEt2)⁻": "quintet"}, "in_ωB97M-V_eV": {"adiabatic ionisation energy, to MoCl2(NEt2)⁺ (rearranged)": 7.64, "adiabatic electron affinity": 1.32}, "notes": ["MoCl2(NEt2)⁺ has 1 new Mo–C contact at a bonding distance (2.58 Å).", "In the search's def2-SVP, the lowest form with the neutral's bonds is a quintet 1.2 eV higher, which may not be a minimum."]}, {"species": "Cl", "name": "chlorine atom", "spins": {"Cl": "doublet", "Cl⁺": "triplet", "Cl⁻": "singlet"}, "in_ωB97M-V_eV": {"adiabatic ionisation energy": 12.99, "adiabatic electron affinity": 3.59}}], "thresholds": [{"bond dissociation energy at 0 K": "MoCl3(NEt2) → MoCl2(NEt2) + Cl", "eV": {"ωB97M-V": 3.36, "PBE0-D3(BJ)": 3.42, "r²SCAN-D4": 3.61, "B2GP-PLYP-D3(BJ)": 3.53}, "agreement": "They agree on its sign, and span 0.25 eV (7% of ωB97M-V's).", "of_which_eV": {"zero-point": -0.06, "spin–orbit": -0.04}}, {"dissociative ionisation": "e⁻ + MoCl3(NEt2) → MoCl2(NEt2)⁺ (rearranged) + Cl + 2 e⁻", "eV": {"ωB97M-V": 11.0, "PBE0-D3(BJ)": 10.91, "r²SCAN-D4": 10.94, "B2GP-PLYP-D3(BJ)": 11.02}, "agreement": "They agree on its sign, and span 0.11 eV (1% of ωB97M-V's).", "of_which_eV": {"zero-point": -0.04, "spin–orbit": -0.04}, "dissociation_energy_of_MoCl3(NEt2)⁺_into_these_in_ωB97M-V_eV": 3.47}, {"dissociative ionisation": "e⁻ + MoCl3(NEt2) → MoCl2(NEt2) + Cl⁺ + 2 e⁻", "eV": {"ωB97M-V": 16.35, "PBE0-D3(BJ)": 16.39, "r²SCAN-D4": 16.64, "B2GP-PLYP-D3(BJ)": 16.42}, "agreement": "They agree on its sign, and span 0.29 eV (2% of ωB97M-V's).", "of_which_eV": {"zero-point": -0.06, "spin–orbit": -0.01}, "dissociation_energy_of_MoCl3(NEt2)⁺_into_these_in_ωB97M-V_eV": 8.82}, {"dissociative attachment": "e⁻ + MoCl3(NEt2) → MoCl2(NEt2)⁻ + Cl", "eV": {"ωB97M-V": 2.04, "PBE0-D3(BJ)": 2.22, "r²SCAN-D4": 2.45, "B2GP-PLYP-D3(BJ)": 2.38}, "agreement": "They agree on its sign, and span 0.41 eV (20% of ωB97M-V's).", "of_which_eV": {"zero-point": -0.11, "spin–orbit": -0.04}, "dissociation_energy_of_MoCl3(NEt2)⁻_into_these_in_ωB97M-V_eV": 4.28}, {"dissociative attachment": "e⁻ + MoCl3(NEt2) → MoCl2(NEt2) + Cl⁻", "eV": {"ωB97M-V": -0.22, "PBE0-D3(BJ)": -0.1, "r²SCAN-D4": 0.04, "B2GP-PLYP-D3(BJ)": 0.02}, "agreement": "They leave its sign open, as one is within 0.05 eV of zero, and span 0.26 eV (118% of ωB97M-V's).", "of_which_eV": {"zero-point": -0.06, "spin–orbit": 0.0}, "dissociation_energy_of_MoCl3(NEt2)⁻_into_these_in_ωB97M-V_eV": 2.02}, {"ion pair": "e⁻ + MoCl3(NEt2) → MoCl2(NEt2)⁺ (rearranged) + Cl⁻ + e⁻", "eV": {"ωB97M-V": 7.41, "PBE0-D3(BJ)": 7.39, "r²SCAN-D4": 7.37, "B2GP-PLYP-D3(BJ)": 7.51}, "agreement": "They agree on its sign, and span 0.14 eV (2% of ωB97M-V's).", "of_which_eV": {"zero-point": -0.04, "spin–orbit": 0.0}}]}, {"parts": [{"species": "MoCl3", "name": "molybdenum trichloride", "spins": {"MoCl3": "quartet", "MoCl3⁺": "triplet", "MoCl3⁻": "quintet"}, "in_ωB97M-V_eV": {"adiabatic ionisation energy": 9.11, "adiabatic electron affinity": 2.52}}, {"species": "NEt2", "name": "diethylaminyl radical", "spins": {"NEt2": "doublet", "NEt2⁺": "singlet", "NEt2⁻": "singlet"}, "in_ωB97M-V_eV": {"adiabatic ionisation energy, to NEt2⁺ (rearranged)": 5.09, "adiabatic electron affinity": 0.66}, "notes": ["NEt2⁺ has 1 stretched or broken C–H bond (1.97 Å) and 1 new N–H contact at a bonding distance (1.02 Å).", "In the search's def2-SVP, the lowest form with the neutral's bonds is a triplet 3.6 eV higher, which may not be a minimum."]}], "thresholds": [{"bond dissociation energy at 0 K": "MoCl3(NEt2) → MoCl3 + NEt2", "eV": {"ωB97M-V": 2.82, "PBE0-D3(BJ)": 2.85, "r²SCAN-D4": 2.89, "B2GP-PLYP-D3(BJ)": 3.17}, "agreement": "They agree on its sign, and span 0.35 eV (12% of ωB97M-V's).", "of_which_eV": {"zero-point": -0.14, "spin–orbit": 0.0}}, {"dissociative ionisation": "e⁻ + MoCl3(NEt2) → MoCl3⁺ + NEt2 + 2 e⁻", "eV": {"ωB97M-V": 11.93, "PBE0-D3(BJ)": 11.83, "r²SCAN-D4": 11.66, "B2GP-PLYP-D3(BJ)": 12.03}, "agreement": "They agree on its sign, and span 0.37 eV (3% of ωB97M-V's).", "of_which_eV": {"zero-point": -0.14, "spin–orbit": -0.01}, "dissociation_energy_of_MoCl3(NEt2)⁺_into_these_in_ωB97M-V_eV": 4.4}, {"dissociative ionisation": "e⁻ + MoCl3(NEt2) → MoCl3 + NEt2⁺ (rearranged) + 2 e⁻", "eV": {"ωB97M-V": 7.92, "PBE0-D3(BJ)": 8.02, "r²SCAN-D4": 8.15, "B2GP-PLYP-D3(BJ)": 8.24}, "agreement": "They agree on its sign, and span 0.32 eV (4% of ωB97M-V's).", "of_which_eV": {"zero-point": -0.02, "spin–orbit": 0.0}, "dissociation_energy_of_MoCl3(NEt2)⁺_into_these_in_ωB97M-V_eV": 0.39}, {"dissociative attachment": "e⁻ + MoCl3(NEt2) → MoCl3⁻ + NEt2", "eV": {"ωB97M-V": 0.3, "PBE0-D3(BJ)": 0.46, "r²SCAN-D4": 0.58, "B2GP-PLYP-D3(BJ)": 0.78}, "agreement": "They agree on its sign, and span 0.48 eV (160% of ωB97M-V's).", "of_which_eV": {"zero-point": -0.17, "spin–orbit": 0.0}, "dissociation_energy_of_MoCl3(NEt2)⁻_into_these_in_ωB97M-V_eV": 2.55}, {"dissociative attachment": "e⁻ + MoCl3(NEt2) → MoCl3 + NEt2⁻", "eV": {"ωB97M-V": 2.16, "PBE0-D3(BJ)": 2.27, "r²SCAN-D4": 2.29, "B2GP-PLYP-D3(BJ)": 2.5}, "agreement": "They agree on its sign, and span 0.34 eV (16% of ωB97M-V's).", "of_which_eV": {"zero-point": -0.23, "spin–orbit": 0.0}, "dissociation_energy_of_MoCl3(NEt2)⁻_into_these_in_ωB97M-V_eV": 4.4}, {"ion pair": "e⁻ + MoCl3(NEt2) → MoCl3⁻ + NEt2⁺ (rearranged) + e⁻", "eV": {"ωB97M-V": 5.4, "PBE0-D3(BJ)": 5.63, "r²SCAN-D4": 5.84, "B2GP-PLYP-D3(BJ)": 5.84}, "agreement": "They agree on its sign, and span 0.44 eV (8% of ωB97M-V's).", "of_which_eV": {"zero-point": -0.04, "spin–orbit": 0.0}}]}], "notes": ["In ωB97M-V the lowest dissociative ionisation here is e⁻ + MoCl3(NEt2) → MoCl3 + NEt2⁺ (rearranged) + 2 e⁻, at 7.92 eV. It's the lowest in the other methods too.", "Of the thresholds given, the lowest whose ion keeps its own bonds is e⁻ + MoCl3(NEt2) → MoCl3⁺ + NEt2 + 2 e⁻, at 11.93 eV.", "In ωB97M-V the lowest dissociative attachment here is e⁻ + MoCl3(NEt2) → MoCl2(NEt2) + Cl⁻, at -0.22 eV. It's the lowest in the other methods too."]}, "structures": [{"species": "MoCl3(NEt2)", "spin": "triplet", "⟨S²⟩_in_ωB97M-V": 2.01, "spins_relaxed": ["singlet", "triplet"], "electronic_energies_of_other_low_spins_over_this_one_eV": {"singlet": {"ωB97M-V": 0.29, "PBE0-D3(BJ)": 0.31, "r²SCAN-D4": 0.33, "B2GP-PLYP-D3(BJ)": 0.3, "note": "This is a mixture of spins (⟨S²⟩ is 0.90 in ωB97M-V), so the pure singlet's gap may differ much. It's probably about twice as large."}}, "starts_relaxed": {"by the learned potential": 66, "by DFT": 6}, "in_ωB97X-D3(BJ)": {"parts": [{"part": "Mo", "count": 1, "Hirshfeld_charge_e": 0.6, "Hirshfeld_spin": 1.61}, {"part": "Cl", "count": 2, "distances_Å": {"Mo–Cl": 2.277}, "Hirshfeld_charge_e": -0.23, "Hirshfeld_spin": 0.09}, {"part": "Cl", "count": 1, "distances_Å": {"Mo–Cl": 2.266}, "Hirshfeld_charge_e": -0.22, "Hirshfeld_spin": 0.17}, {"part": "NEt2", "count": 1, "distances_Å": {"Mo–N": 1.864}, "Hirshfeld_charge_e": 0.09, "Hirshfeld_spin": 0.05}], "angles_degrees": {"Cl–Mo–Cl": [99, 100, 125], "Cl–Mo–N": [101, 113, 114]}, "zero_point_energy_eV": 3.924, "atoms_Å": "Mo 0.000 0.000 0.000; Cl -0.562 1.921 -1.086; Cl -0.863 0.499 2.035; Cl 2.118 -0.592 0.591; C -3.490 -1.401 -0.037; C -2.153 -2.060 0.283; N -1.051 -1.463 -0.482; C -0.796 -2.061 -1.794; C 0.229 -1.249 -2.579; H -3.467 -0.340 0.252; H -4.303 -1.894 0.517; H -3.723 -1.462 -1.112; H -1.927 -1.962 1.353; H -2.176 -3.139 0.050; H -0.436 -3.094 -1.644; H -1.744 -2.118 -2.358; H 0.512 -1.774 -3.502; H -0.164 -0.262 -2.866; H 1.172 -1.121 -2.013"}}, {"species": "MoCl3(NEt2)⁺", "spin": "doublet", "⟨S²⟩_in_ωB97M-V": 0.77, "spins_relaxed": ["doublet", "quartet"], "starts_relaxed": {"by the learned potential": 32, "by DFT": 4}, "in_ωB97X-D3(BJ)": {"parts": [{"part": "Mo", "count": 1, "Hirshfeld_charge_e": 0.75, "Hirshfeld_spin": 0.83}, {"part": "Cl", "count": 2, "distances_Å": {"Mo–Cl": 2.199}, "Hirshfeld_charge_e": -0.05, "Hirshfeld_spin": 0.05}, {"part": "Cl", "count": 1, "distances_Å": {"Mo–Cl": 2.18}, "Hirshfeld_charge_e": -0.02, "Hirshfeld_spin": 0.09}, {"part": "NEt2", "count": 1, "distances_Å": {"Mo–N": 1.815}, "Hirshfeld_charge_e": 0.36, "Hirshfeld_spin": -0.04}], "angles_degrees": {"Cl–Mo–Cl": [110, 117], "Cl–Mo–N": [103, 106, 110]}, "zero_point_energy_eV": 3.94, "atoms_Å": "Mo 0.000 0.000 0.000; Cl -0.106 -2.088 0.680; Cl -1.661 0.442 -1.341; Cl 0.130 1.546 1.555; C 1.670 -1.288 -2.960; C 1.752 0.114 -2.365; N 1.576 0.072 -0.897; C 2.783 -0.087 -0.056; C 3.589 1.202 0.037; H 0.671 -1.727 -2.805; H 2.421 -1.961 -2.520; H 1.854 -1.234 -4.043; H 2.728 0.581 -2.561; H 0.977 0.772 -2.782; H 2.461 -0.413 0.950; H 3.363 -0.921 -0.483; H 3.958 1.524 -0.947; H 4.461 1.035 0.685; H 2.987 2.014 0.472"}}, {"species": "MoCl3(NEt2)⁻", "spin": "quartet", "⟨S²⟩_in_ωB97M-V": 3.77, "spins_relaxed": ["doublet", "quartet"], "electronic_energies_of_other_low_spins_over_this_one_eV": {"doublet": {"ωB97M-V": 0.42, "PBE0-D3(BJ)": 0.54, "r²SCAN-D4": 0.61, "B2GP-PLYP-D3(BJ)": 0.51}}, "starts_relaxed": {"by the learned potential": 56, "by DFT": 6}, "in_ωB97X-D3(BJ)": {"parts": [{"part": "Mo", "count": 1, "Hirshfeld_charge_e": 0.46, "Hirshfeld_spin": 2.52}, {"part": "Cl", "count": 1, "distances_Å": {"Mo–Cl": 2.352}, "Hirshfeld_charge_e": -0.38, "Hirshfeld_spin": 0.11}, {"part": "Cl", "count": 2, "distances_Å": {"Mo–Cl": 2.41}, "Hirshfeld_charge_e": -0.4, "Hirshfeld_spin": 0.13}, {"part": "NEt2", "count": 1, "distances_Å": {"Mo–N": 1.935}, "Hirshfeld_charge_e": -0.29, "Hirshfeld_spin": 0.1}], "angles_degrees": {"Cl–Mo–Cl": [97, 146], "Cl–Mo–N": [96, 100, 125]}, "zero_point_energy_eV": 3.887, "atoms_Å": "Mo 0.000 0.000 0.000; Cl -1.123 2.065 0.085; Cl -1.866 -1.391 0.625; Cl 2.185 0.814 0.615; C 1.864 0.649 -3.080; C 1.834 -0.670 -2.307; N 0.563 -0.896 -1.620; C -0.445 -1.529 -2.471; C -0.354 -3.054 -2.433; H 1.747 1.489 -2.379; H 1.047 0.700 -3.819; H 2.821 0.773 -3.617; H 2.645 -0.671 -1.565; H 2.022 -1.516 -2.996; H -1.446 -1.223 -2.132; H -0.342 -1.165 -3.513; H -0.545 -3.405 -1.407; H -1.099 -3.514 -3.106; H 0.646 -3.402 -2.739"}}], "notes_on_the_results": {"doubts": ["In the reference determinant of B2GP-PLYP-D3(BJ), MoCl3(NEt2)⁺ is a mixture of spins (⟨S²⟩ is 1.02, against 0.75 for a pure doublet), which makes B2GP-PLYP-D3(BJ) less sure.", "In the reference determinant of B2GP-PLYP-D3(BJ), MoCl3(NEt2)⁺ at the neutral's structure is a mixture of spins (⟨S²⟩ is 1.21, against 0.75 for a pure doublet), which makes B2GP-PLYP-D3(BJ) less sure."]}, "run_times": ["search over shapes, conformers and spins, with the learned potential OrbMol-v2, 2 runs (18 to 19 atoms): 85 to 108 s each on 4 vCPUs (AMD EPYC, Intel Xeon).", "ωB97X-D3(BJ) relaxations of a neutral species, with its vibrations, and its single points in four functionals and with spin–orbit coupling, and its ions at that structure, its Hartree–Fock orbitals and its dipole in small fields, in PySCF (19 atoms): 4,343 s on 16 vCPUs (AMD EPYC).", "search over the ions' shapes, conformers and spins, with the learned potential OrbMol-v2, 4 runs (4 to 19 atoms): 19 to 232 s each on 4 vCPUs (AMD EPYC).", "ωB97X-D3(BJ) relaxations of a cation, with its vibrations, and its single points in four functionals and with spin–orbit coupling, in PySCF (19 atoms): 1,866 s on 16 vCPUs (AMD EPYC).", "ωB97X-D3(BJ) relaxations of an anion, with its vibrations, and its single points in four functionals and with spin–orbit coupling, in PySCF (19 atoms): 7,699 s on 16 vCPUs (Intel Xeon).", "ωB97X-D3(BJ) relaxations of a neutral species, with its vibrations, and its single points in four functionals and with spin–orbit coupling, and its ions at that structure, its Hartree–Fock orbitals and its dipole in small fields, in PySCF (18 atoms): 4,264 s on 8 vCPUs (AMD EPYC).", "ωB97X-D3(BJ) relaxations of a cation, with its vibrations, and its single points in four functionals and with spin–orbit coupling, in PySCF (18 atoms): 3,240 s on 8 vCPUs (AMD EPYC).", "ωB97X-D3(BJ) relaxations of an anion, with its vibrations, and its single points in four functionals and with spin–orbit coupling, in PySCF (18 atoms): 3,592 s on 8 vCPUs (AMD EPYC).", "ωB97X-D3(BJ) relaxations of a neutral species, with its vibrations, and its single points in four functionals and with spin–orbit coupling, and its ions at that structure, its Hartree–Fock orbitals and its dipole in small fields, in PySCF, 3 runs (1 to 15 atoms): 20 to 894 s each on 4 vCPUs (AMD EPYC).", "ωB97X-D3(BJ) relaxations of a cation, with its vibrations, and its single points in four functionals and with spin–orbit coupling, in PySCF, 3 runs (1 to 15 atoms): 14 to 843 s each on 4 vCPUs (AMD EPYC).", "ωB97X-D3(BJ) relaxations of an anion, with its vibrations, and its single points in four functionals and with spin–orbit coupling, in PySCF, 3 runs (1 to 15 atoms): 13 to 785 s each on 4 vCPUs (AMD EPYC)."]}